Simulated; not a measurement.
{"what": "Modifying a surface, as before an etch: added S, on bare W(110)", "coverage": "1 S atom in the cell, which is 1.2 per nm², or 1/12 for each (1×1) cell of the unreconstructed face", "series": "The coverage changes, through 1, 3, 4, 6, 9 and 12 in the cell.", "method": "Plane-wave PAW DFT in our DFT code, with a smooth cutoff centred on 570 eV, a shifted 4×4 mesh, a dipole correction, and Gaussian smearing of 0.2 eV, extrapolated to zero. Slabs and gases were relaxed in r²SCAN+rVV10. RPBE and rev-vdW-DF2 are single points on the r²SCAN+rVV10 structures and lattice, and of those only rev-vdW-DF2 has dispersion. The cell keeps the untreated lattice, so a modified layer can be strained. Energies have no zero-point, thermal or spin–orbit terms, and none is a barrier. Each slab's energy had a search for lower electronic states, spin-polarised ones included. Each gas is the lowest of a few shapes, in each functional's own lowest spin, which needn't be the measured ground state.", "starting_surface": "W₆₀, over 84.8 Å². The slab was cut from the bulk crystal, with 5 atomic layers. The lowest 2 are held at the bulk's places.", "search": "Basin hopping with short anneals, on the learned potentials PET-MAD-XS and PET-MAD-S (1.6), which have no spin, tried 6,000 structures, with the added atoms on the surface, in its bonds and beneath it. The lowest structures with other added elements were also tried here, first on a learned potential. The surface's own atoms could move, but none was added or lost. A structure didn't count if a molecule had come off, if two like added atoms had bonded, if one lay among the held atoms, or if it stood over 6 Å above the starting top. DFT calculated 1 of them and relaxed 1, with PET-MAD-S choosing the optimiser's steps. DFT ranked them without spin, apart from the few that had a search for lower states. The lowest in this cell needn't be the real surface's form, nor one that it can reach.", "known_errors": "This kind's check against measurements passed for structures, and missed for energies and levels. In r²SCAN+rVV10, 25 bond lengths of adatoms on metals, Si and Ge were off by a mean 1.3% (0.03 Å), and the commonest site was right in all 30 layers, though for I on Ni(100) the lowest structure was a rebuilt one, and not the measured overlayer. It overbound H, O, Cl and I on metals by a mean 12% of the bond to the free atom (0.41 eV in 14 cases, against a mark of 8%), and by 28% in the four with a halogen. On those 14, rev-vdW-DF2 erred by 12% and RPBE by 5%. They take the lowest calculated coverage, which can be below the measured one. In r²SCAN+rVV10, eight changes of a work function, ionisation energy or electron affinity were off by a mean 38% (0.51 eV, against a mark of 25%), and 11 of 12 measured signs were right. The largest error was 87% (2.6 eV), for O on diamond, where the search found a rebuilt layer that the real surface needn't have. Against nine measured enthalpies of reactions among main-group gases, the bare electronic energies were off by a mean 2% (0.16 eV) in r²SCAN+rVV10, 8% in RPBE, 5% in rev-vdW-DF2 and 2% in HSE06. Against four of tungsten's fluorides, which also lack spin–orbit coupling, r²SCAN+rVV10 overbound by a mean 7% (0.9 eV). Removal energies haven't been checked against measurements, and aren't etch rates. They can jump by several eV between coverages, with how well the hole heals. Of about 1,600 whose remaining atoms another calculation also reached, a fifth were over 10% lower with the rest in its lowest known form. RPBE's removal energies can be far below the others'. In one test each on Si, TiN and HfO₂, relaxing the slabs in RPBE at its own volume raised them by 1, 5 and 19% (up to 0.65 eV), which closed under a fifth of that difference. A second search, twice as hard and from another seed, ended over 0.05 eV a cell above or below the first in 3 of 78 plain overlayers, and in 33 of 76 rebuilt layers. Those 33 differed by a median 3% of the mean reaction energy (0.04 eV), and four by over 10%. On the same structures and one k-point, VASP differed from our DFT code by a mean 0.7% in both 173 reaction energies (0.01 eV) and 100 removal energies (0.03 eV).", "lowest_structure_in_r²SCAN+rVV10": "The added atoms lie on the surface, and break none of its back bonds.", "reaction_energies_eV (negative is downhill)": [{"reaction": "1/2 S₂(g) → S(surface)", "mean_from_the_starting_surface": {"r²SCAN+rVV10": -4.09, "RPBE": -3.34, "rev-vdW-DF2": -3.79}, "methods_on_its_sign": "they agree"}, {"reaction": "S(g) → S(surface)", "mean_from_the_starting_surface": {"r²SCAN+rVV10": -6.52, "RPBE": -5.69, "rev-vdW-DF2": -6.25}, "methods_on_its_sign": "they agree"}, {"reaction": "H₂S(g) → S(surface) + H₂(g)", "mean_from_the_starting_surface": {"r²SCAN+rVV10": -3.28, "RPBE": -2.58, "rev-vdW-DF2": -3.02}, "methods_on_its_sign": "they agree"}], "taking_off_an_atom": {"about": "The energy to take one atom of the surface into the gas, alone or with ligands from within 5 Å. PET-MAD-S ranked up to 12 unlike atoms that have enough within that reach, mostly with only their own and the nearest others, and DFT relaxed what the easiest of those left behind. That had no further search, so each value is an upper bound on its reaction's energy in this cell. A lone atom was taken from a modified site. Bonds and moves are net changes, since a like atom can drop into the hole. Only these products were tried.", "from_this_surface": [{"leaves_as": "W(g)", "its_unpaired_electrons_in_r²SCAN+rVV10": 6, "energy_eV": {"r²SCAN+rVV10": 10.02, "RPBE": 9.03, "rev-vdW-DF2": 10.15}, "methods_on_the_sign": "they agree", "bonds_cut": {"W–W": 6, "W–S": 1}, "atoms_tried": 2, "largest_move_of_the_rest_Å": 0.45}], "from_the_starting_surface": [{"leaves_as": "W(g)", "its_unpaired_electrons_in_r²SCAN+rVV10": 6, "energy_eV": {"r²SCAN+rVV10": 10.45, "RPBE": 9.5, "rev-vdW-DF2": 10.59}, "methods_on_the_sign": "they agree", "bonds_cut": {"W–W": 6}, "atoms_tried": 1, "largest_move_of_the_rest_Å": 0.06}]}, "the_modified_layer": {"about": "All in r²SCAN+rVV10, as means over each group. For the surface's own atoms, two numbers are the values before and after the modification. Bonds are judged by distance. A back bond joins two of the starting surface's atoms, other than H and terminal groups, and counts as broken once it's 25% longer or another atom has gone into it. ICOHP (more negative for a stronger covalent bond, and not a bond energy) and the bond order ICOBI come from our DFT code's own, still provisional projection, and compare only between bonds of the same elements. Bader's charges are left out where their basins are in doubt. Löwdin's depend on the projection, and show only trends.", "added_atoms": [{"atoms": "1 S, bonded to 4 W", "height_over_those_Å": 1.69, "Bader_charge_e": -0.91, "Löwdin_charge_e": -0.3, "S–W": {"length_Å": 2.586, "range_Å": [2.39, 2.79], "ICOHP_eV": -2.66, "ICOBI": 0.43}}], "lowest_and_highest_added_atom_over_the_starting_top_Å": [1.74, 1.74], "mean_distance_to_the_nearest_like_added_atom_Å": {"S": 8.94}, "the_surface's_atoms": [{"atoms": "4 W, bonded to 1 S of the added atoms", "rise_Å": 0.05, "Bader_charge_e": [-0.07, 0.13], "change_of_Löwdin_charge_e": 0.06, "back_bonds_an_atom": {"before": 6.0, "kept": 6.0}, "kept_back_bonds": {"to": "W", "length_Å": [2.718, 2.738], "ICOHP_eV": [-2.59, -2.41], "ICOBI": [0.621, 0.569]}}], "broken_back_bonds_in_the_cell": 0}, "levels_eV": {"work_function_before_and_after": {"r²SCAN+rVV10": [4.93, 4.92], "RPBE": [4.64, 4.65], "rev-vdW-DF2": [5.0, 4.99]}, "its_change": {"r²SCAN+rVV10": -0.01, "RPBE": 0.01, "rev-vdW-DF2": -0.01}}, "other_structures": {"others_that_r²SCAN+rVV10_relaxed_to_within_0.01_to_0.2_eV_a_cell": 0}, "structure": {"about": "Relaxed in r²SCAN+rVV10, in Cartesian Å, and without its 36 deepest atoms.", "cell": [[10.485, 0.0, 0.0], [-3.813, 8.088, 0.0], [0.0, 0.0, 28.0]], "added": ["S 0.95 5.39 12.61"], "others": ["W 1.90 3.38 10.94", "W 0.00 7.41 10.94", "W -0.55 4.68 10.90", "W 2.46 6.10 10.90", "W 1.43 0.68 10.88", "W 4.28 2.02 10.88", "W 6.68 0.68 10.86", "W 9.52 2.02 10.86", "W 7.62 6.06 10.86", "W 4.77 4.72 10.86", "W 5.24 7.41 10.85", "W 7.15 3.37 10.85", "W 2.86 1.35 8.74", "W 0.47 2.71 8.73", "W 1.43 8.08 8.73", "W 3.33 4.05 8.73", "W -1.42 6.73 8.73", "W 0.95 5.39 8.72", "W 5.71 2.69 8.71", "W 0.01 0.00 8.71", "W 6.20 5.39 8.70", "W 8.10 1.35 8.70", "W 3.83 6.75 8.68", "W 8.56 4.04 8.68"]}, "run_times": ["r²SCAN+rVV10 relaxation of the starting surface in our DFT code, with other functionals' single points (60 atoms): 1,754 s on 16 vCPUs (AMD EPYC).", "r²SCAN+rVV10 relaxations of a gas in our DFT code, with other functionals' single points, 5 runs (1 to 3 atoms): 29 to 671 s each on 8 vCPUs (AMD EPYC).", "relaxations with the treatment undone, on the learned potential PET-MAD-S (1.6): 19 s on 32 vCPUs (Intel Xeon 6975P-C).", "r²SCAN+rVV10 relaxations of the surfaces that products leave behind, in our DFT code, with other functionals' single points, 2 runs (59 to 60 atoms): 633 to 850 s each on 32 vCPUs (AMD EPYC).", "basin hopping on the learned potentials PET-MAD-XS and PET-MAD-S (1.6), 2 runs (61 atoms): 357 to 470 s each on 16 vCPUs (AMD EPYC, Intel Xeon).", "r²SCAN+rVV10 relaxations of a coverage's candidates in our DFT code, with other functionals' single points (61 atoms): 1,361 s on 32 vCPUs (Intel Xeon).", "relaxations with a learned potential, and not DFT (61 atoms): 1 s on one shared H100."]}